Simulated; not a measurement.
{"formula": "LiPbVO5", "space_group": "C2/c", "property": "relaxed structure and formation energy", "method": {"name": "r²SCAN", "program": "dft", "known_error": "On oxides and halides in our tests, it missed measured formation enthalpies by 0.07 eV per atom and volumes by 1% on average. Its competing phases and elements may have used any of our builds. Put on one zero, their energies agreed within 0.13 meV per atom in nine of ten, but about one magnetic run in fifty ended in another state."}, "notes": ["A learned potential took the relaxation's first steps, and DFT finished it. No distortion of lower symmetry was looked for, except any that an order of spins or orbitals brings, so the crystal may be unstable against one.", "The values with spin–orbit coupling rest on a further run, with no atom moved. All the others leave it out. In our tests on four compounds of Pb, formation energies lay 0.12 eV per atom below measured enthalpies on average without the coupling, and 0.03 below with it.", "The hull is built from a list of measured and predicted phases of these elements, in the same method. Most of those were relaxed by a learned potential and then loosely by DFT, which in a few left the potential's cell as it was.", "In our tests the cohesive energies of 22 transition metals missed by 0.4 eV per atom on average, and a compound carries its elements' errors in proportion.", "Without spin–orbit coupling, which lowers free atoms of Tl, Pb, Bi and Po, the cohesive energy is too high.", "A label such as O1 counts that element's sites, in the structure's order.", "The formation energy is relative to bcc Li, fcc Pb, bcc V and O₂ molecules.", "Our list of phases has no other structure of this formula, so none was compared.", "The gap in r²SCAN is typically 20 to 30% too narrow, by our tests."], "values": {"formation_energy_eV_per_atom": -1.918, "energy_above_hull_meV_per_atom": 62, "cohesive_energy_eV_per_atom": 4.83, "band_gap_eV": 1.98, "gap_is_direct": false, "least_direct_gap_eV": 2.08, "density_g_per_cm3": 5.09, "volume_Å3_per_atom": 14.06, "magnetic_order": "none", "formation_energy_with_spin_orbit_eV_per_atom": -1.886, "band_gap_with_spin_orbit_eV": 2.0, "least_direct_gap_with_spin_orbit_eV": 2.09, "dimensions_of_bonding": 3, "is_polar": false, "nearest_neighbours_Å": {"V–O": 1.7, "Li–O": 1.88, "Pb–O": 2.06}, "neighbours": {"Li": "5 O (1 at 1.88, 2 at 2.02 and 2 at 2.44 Å)", "Pb": "6 O (2 at 2.06, 2 at 2.20 and 2 at 2.22 Å) [PbO₆ octahedron, angles 79 to 101°]", "V": "4 O (2 at 1.70 and 2 at 1.72 Å) [VO₄ tetrahedron, angles 99 to 112°]", "O1": "1 Li at 1.88 Å and 2 Pb at 2.06 Å", "O2": "1 V at 1.70 Å, 1 Pb at 2.22 Å and 1 Li at 2.44 Å", "O3": "1 V at 1.72 Å, 1 Li at 2.02 Å and 1 Pb at 2.20 Å"}, "shortest_distances_of_other_pairs_Å": {"Li–V": 2.66, "Li–Pb": 3.3, "Pb–V": 3.67, "Pb–Pb": 3.77}, "lowest_mixture_of_other_formulas": [{"formula": "Pb2V2O7", "space_group": "P2_1/c", "share_of_atoms": 0.458, "formation_energy_eV_per_atom": -2.194, "structure_is_from": "the Materials Project"}, {"formula": "Li3VO4", "space_group": "Pmn2_1", "share_of_atoms": 0.333, "formation_energy_eV_per_atom": -2.554, "structure_is_from": "the Materials Project"}, {"formula": "PbO2", "space_group": "P4_2/mnm", "share_of_atoms": 0.125, "formation_energy_eV_per_atom": -0.964, "structure_is_from": "the Materials Project"}, {"formula": "O2", "space_group": "C2/m", "share_of_atoms": 0.083, "formation_energy_eV_per_atom": -0.028, "structure_is_from": "the Materials Project"}], "energy_above_that_mixture_meV_per_atom": 62}, "structure": {"cell": {"a": 7.977, "b": 8.506, "c": 7.541, "beta": 118.42}, "sites": [["Li", "4e", 0, 0.3178, 0.25], ["Pb", "4a", 0, 0, 0], ["V", "4e", 0, 0.6302, 0.25], ["O", "4e", 0, 0.0962, 0.25], ["O", "8f", 0.0008, 0.2545, 0.9351], ["O", "8f", 0.1861, 0.4991, 0.343]], "relaxed_in": "r²SCAN", "before_relaxation": {"source": "a calculated one from the Alexandria database", "space_group": "C2/c", "cell": {"a": 8.098, "b": 8.671, "c": 7.653, "beta": 118.35}, "sites": [["Li", "4e", 0, 0.3189, 0.25], ["Pb", "4a", 0, 0, 0], ["V", "4e", 0, 0.6317, 0.25], ["O", "4e", 0, 0.097, 0.25], ["O", "8f", 0.0003, 0.2532, 0.9358], ["O", "8f", 0.1861, 0.4998, 0.3433]]}}, "notes_on_the_results": {"notes": ["Through its 5 O, Li shares edges with 2 Pb and 1 V, and corners with 2 Pb and 2 V. Through its 6 O, Pb shares edges with 2 Li, and corners with 2 Li, 2 Pb (Pb–O–Pb 133°) and 4 V. Through its 4 O, V shares an edge with 1 Li, and corners with 2 Li and 4 Pb.", "No moments survive from a start with parallel spins.", "The band gap is indirect, from Γ to the zone-boundary point k = (0, 1, 0). The least direct gap lies at the zone-boundary point k = (0, 1, 0). Here k is in the reciprocal axes of the conventional cell."]}, "run_times": {"relaxation_and_ground_state": ["The learned potential PET-OMat, first guess at the structure, which DFT may not use (16 atoms): 9 s on 4 vCPUs (AMD EPYC).", "r²SCAN single point, 2 runs (16 atoms): 5 s (32 k-points) and 18 s (45 k-points, spin-polarised) on 4 vCPUs.", "r²SCAN single point (16 atoms, 180 k-points): 5 s on 16 vCPUs (AMD EPYC).", "r²SCAN relaxation (16 atoms, 45 k-points, 6 steps): 4 s on 16 vCPUs (AMD EPYC).", "r²SCAN single point with band energies (16 atoms, 45 k-points, bands at 107 k-points): 5 s on 16 vCPUs (AMD EPYC).", "r²SCAN single point with band energies, 2 runs (16 atoms, 45 k-points): 8 s (bands at 29 k-points) and 9 s (bands at 35 k-points) on 4 vCPUs (AMD EPYC).", "r²SCAN+SOC single point with band energies (16 atoms, 32 k-points, bands at 11 k-points): 7 s on 16 vCPUs (AMD EPYC).", "Together these used 8.9 vCPU-minutes."]}}